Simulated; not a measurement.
{"formula": "Ta6CoGa2", "space_group": "P-62m", "property": "orbital make-up of the electronic states", "method": {"name": "r²SCAN, with Löwdin's projections of the states", "program": "our DFT code", "known_error": "In our tests on 61 crystals, our DFT code and VASP agreed within 0.05 eV on a centre and 1 point on a share nine times in ten, but another choice of orbitals often changes a share by 10 to 60% of itself, and typically moves a centre by 0.1 eV, or by 0.3 for an early metal's d and 0.7 for a metal's p."}, "notes": ["Our DFT code projects the states on free atoms' orbitals, made orthogonal by Löwdin's method, and our own script averages over energy, so counts and shares are approximate.", "A shell's centre is the mean energy of the middle 80% of its filled states, over all its element's atoms, and its marks are the means around their 10% and 90% points. Its count includes its share of the bonds, so a formally empty shell has one too.", "Energies are from the Fermi level, and states are counted down to −12 eV, or −17 for Ta 5d, Ga 4s and Ga 4p. A shell may have gaps between its marks, so its centre is a mean and needn't be a level. Weight in a distant band can pull a mark far out, and the centre too.", "Densities of states are of both spins, and are converged to about 5%, except beside narrow peaks and in dips. Those at the Fermi level are averaged over about 0.1 eV, so beside a steep edge they take in its tail.", "The rest of the states lies in shells that aren't named, such as most elements' outer s, or in no orbital, as between the atoms. Most metals' empty p shells aren't projected on, so their neighbours' counts and shares take in part of that weight.", "These states are calculated without spin–orbit coupling, which would split Ta 5d.", "The remaining notes are on the crystal's structure and ground state.", "r²SCAN puts the magnetic metals Cr, Fe and Co too low in energy beside many of their compounds, so one that has been made can seem unstable, most of all where that element is among its competing phases."], "structure": {"cell": {"a": 7.136, "c": 3.351}, "sites": [["Ta", "3f", 0.4072, 0, 0], ["Ta", "3g", 0.7483, 0, 0.5], ["Co", "1a", 0, 0, 0], ["Ga", "2d", "1/3", "2/3", 0.5]], "relaxed_in": "r²SCAN", "starting_structure": "a calculated one from the Open Quantum Materials Database"}, "values": {"filled_shells": {"Ta 5d": {"electrons_per_atom": 4.0, "centre_eV": -2.21, "lower_mark_eV": -4.9, "upper_mark_eV": -0.6}, "Co 3d": {"electrons_per_atom": 7.8, "centre_eV": -2.59, "lower_mark_eV": -3.8, "upper_mark_eV": -0.9}, "Ga 4s": {"electrons_per_atom": 1.1, "centre_eV": -7.31, "lower_mark_eV": -9.1, "upper_mark_eV": -3.4}, "Ga 4p": {"electrons_per_atom": 2.5, "centre_eV": -3.05, "lower_mark_eV": -6.1, "upper_mark_eV": -1.0}}, "states_at_the_fermi_level_per_eV_per_atom": 0.52, "mean_states_per_eV_per_atom_in_ranges_from_the_fermi_level": {"−1.5 to 0 eV": 0.91, "−0.3 to 0 eV": 0.51, "0 to 0.3 eV": 0.48, "0 to 1.5 eV": 0.63}, "shares_at_the_fermi_level_percent": {"Ta 5d": 77, "Co 3d": 13, "Ga 4p": 4, "the rest": 6}, "states_at_the_fermi_level_per_eV_per_atom_of_its_element": {"Ta 5d": 0.59, "Co 3d": 0.59, "Ga 4s": 0.008, "Ga 4p": 0.1}}, "ground_state": {"method": "r²SCAN", "program": "our DFT code", "energy_above_hull_meV_per_atom": 22, "magnetic_order": "none"}, "notes_on_the_results": {"notes": ["Within 1.5 eV of the Fermi level the density of states, per eV and atom and averaged over about 0.1 eV, is highest (1.40) at −0.90 eV. Within 1.5 eV of the Fermi level it is lowest (0.37) at +0.80 eV."]}, "run_times": {"this_property": ["Our DFT code, r²SCAN single point with density of states (9 atoms, 396 k-points, 2,420-point k-mesh for the density of states): 28 s on 16 vCPUs (AMD EPYC)."]}}